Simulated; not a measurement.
{"formula": "Ni3Cr2O8", "space_group": "C222_1", "property": "dielectric response", "method": {"name": "PBEsol+U (U = 2.8 eV on Cr and 6.2 eV on Ni) perturbation theory, at 0 K, in its magnetic order", "program": "dft", "known_error": "In our tests of PBEsol on magnetic insulators, nearly all with a U, the electronic permittivity was typically 17% above the measured one (17 crystals, whose mean errors ran from 5 to 40%), and the static one typically 15% off, mostly too high, and at worst by about 43% (19, many measured at room temperature)."}, "notes": ["The indices and the reflectance, at normal incidence, hold well below the gap and above the vibrations, and the polarisability is by Clausius and Mossotti's relation. A single permittivity is a mean over directions, and the single index and the reflectance follow from the mean electronic permittivity. The principal indices are listed lowest first, and the birefringence is their spread.", "Tensors have x along a and y in the plane of a and b, and a Born tensor is that of the atom at its site's listed position, with a row for each direction of the field. An element's sites are numbered in the structure's order.", "The listed frequencies are harmonic, at Γ and transverse, with each degenerate set given once. Stability away from Γ wasn't calculated.", "The static permittivity is for a cell that keeps its shape, so it leaves out any part from a piezoelectric strain.", "The remaining notes are on the crystal's structure and ground state.", "In our tests on oxides, the gap in r²SCAN with a U missed measured ones by 0.5 eV on average, and was about as often too wide as too narrow.", "r²SCAN+U can choose the wrong magnetic order, or give one to a crystal that really has none.", "With a U, an order of the d orbitals can distort a crystal far more than it really does."], "caution": "Some of these results are doubtful; see the notes after them.", "values": {"static_permittivity": 14.4, "electronic_permittivity": 8.61, "ionic_permittivity": 5.8, "refractive_index": 2.93, "principal_refractive_indices": [2.818, 2.935, 3.043], "birefringence": 0.224, "reflectance_below_the_gap": 0.242, "electronic_polarisability_Å3_per_formula_unit": 23.4, "static_permittivity_tensor": [[14.9, 0, 0], [0, 14.3, 0], [0, 0, 14.0]], "electronic_permittivity_tensor": [[9.26, 0, 0], [0, 7.94, 0], [0, 0, 8.62]], "born_charges_e": [{"site": "Ni1", "mean": 2.34, "tensor": [[3.33, 0, 0], [0, 1.1, 0.27], [0, -0.75, 2.57]]}, {"site": "Ni2", "mean": 2.5, "tensor": [[2.08, 0, 0.48], [0, 2.87, 0], [0, 0, 2.54]]}, {"site": "Ni3", "mean": 2.49, "tensor": [[1.98, 0, -0.76], [0, 3.04, 0], [0.04, 0, 2.44]]}, {"site": "Cr", "mean": 4.01, "tensor": [[3.7, 1.01, 0.47], [0.9, 4.25, -0.27], [0.34, -0.16, 4.09]]}, {"site": "O1", "mean": -1.88, "tensor": [[-2.79, 0.17, -1.42], [-0.58, -0.65, -0.54], [-1.39, 0.11, -2.2]]}, {"site": "O2", "mean": -1.69, "tensor": [[-2.24, -0.46, -1.04], [-0.06, -0.83, 0.37], [-1.02, -0.23, -1.99]]}, {"site": "O3", "mean": -2.2, "tensor": [[-1.07, -0.35, -0.07], [-0.08, -4.1, -1.56], [0.08, -1.51, -1.43]]}, {"site": "O4", "mean": -1.9, "tensor": [[-1.29, -0.5, 0.3], [-0.16, -2.17, 0.92], [-0.01, 1.35, -2.25]]}], "infrared_active_frequencies_cm-1": [129, 136, 149, 157, 159, 165, 171, 177, 180, 184, 189, 190, 205, 209, 217, 221, 237, 249, 256, 269, 271, 284, 288, 302, 315, 316, 316, 320, 323, 333, 334, 342, 347, 368, 374, 394, 395, 399, 412, 414, 437, 446, 447, 448, 453, 609, 622, 623, 723, 743, 744, 749, 785, 793, 794, 813, 843], "permittivity_that_each_adds": [0.01, 0.0, 0.0, 0.22, 0.0, 0.02, 0.01, 0.01, 0.01, 0.0, 0.12, 0.03, 0.01, 0.09, 0.07, 0.0, 0.59, 0.12, 0.25, 0.39, 0.04, 0.02, 0.13, 0.3, 0.12, 0.04, 0.02, 0.11, 0.01, 0.16, 0.0, 0.09, 0.08, 0.08, 0.05, 0.16, 0.09, 0.02, 0.0, 0.12, 0.05, 0.01, 0.02, 0.01, 0.0, 0.33, 0.08, 0.33, 0.0, 0.4, 0.33, 0.22, 0.01, 0.13, 0.1, 0.08, 0.09], "other_optical_frequencies_cm-1": [117, 139, 170, 208, 243, 258, 308, 317, 342, 365, 403, 416, 453, 463, 633, 764, 804, 815], "highest_polar_longitudinal_frequency_cm-1": 878}, "structure": {"cell": {"a": 5.897, "b": 11.343, "c": 8.143}, "sites": [["Ni", "4a", 0.242, 0, 0], ["Ni", "4b", 0, 0.1321, 0.25], ["Ni", "4b", 0, 0.6268, 0.25], ["Cr", "8c", 0.248, 0.374, 0.1195], ["O", "8c", 0.0152, 0.3824, 0.001], ["O", "8c", 0.0169, 0.1192, 0.4991], ["O", "8c", 0.2428, 0.2509, 0.7336], ["O", "8c", 0.2478, 0.0002, 0.7516]], "relaxed_in": "r²SCAN+U (U = 2.4 eV on Ni and 1 eV on Cr)", "starting_structure": "a guess, made by putting other elements into another crystal's structure, and relaxing or resizing it with learned potentials"}, "ground_state": {"method": "r²SCAN+U", "program": "dft", "energy_above_hull_meV_per_atom": 67, "magnetic_order": "ferrimagnetic", "kind_of_order_is_decided_in_this_method": false}, "notes_on_the_results": {"notes": ["In r²SCAN+U the gap is under 0.3 eV, so the crystal was relaxed again in PBEsol+U, with a U of 2.8 eV on Cr and 6.2 eV on Ni. These results are for that crystal, and the structure that is given is the one from which it began. The new cell is 0.3% larger, and its gap on the k-mesh is 0.20 eV.", "The k-mesh may be coarse for the vibrations. It wasn't refined further, since a small error in their forces would change the static permittivity by under 4%.", "The least direct gap is only 0.39 eV in PBEsol+U, whose gaps are usually too narrow, so the electronic permittivity and the figures that grow with it may be too large. In our tests r²SCAN's ε∞ was 7% above measurement in GaAs, but 29% in Cu₂O, whose band edge has d states.", "Of the 5.80 that the ions add to the mean permittivity, 0.59 comes from the vibration at 237 cm⁻¹ (kinetic energy 43% O, 38% Ni and 19% Cr). The lowest vibration that adds 0.1 or more is at 157 cm⁻¹ (84% Ni and 16% O), and adds 0.22. The polar vibrations' mean frequency, weighted by what each adds and taken over inverse squares, is 310 cm⁻¹.", "The lowest optical vibration's kinetic energy is 53% Ni, 26% Cr and 21% O, and the highest one's 72% O and 28% Cr.", "With so narrow a gap the electronic permittivity can be far off.", "A separate calculation in HSE06, on the structure that is given, gave a mean electronic permittivity of 5.60. HSE06 was usually the nearer to measurement in our tests on magnets, so this record's electronic permittivity and indices may be too high by more than its known error says. But with so narrow a gap HSE06's can be far off too.", "The remaining notes are on the crystal's structure and ground state.", "The crystal's relaxation began in space group Cmce with 26 atoms in the primitive cell, and didn't keep that symmetry.", "The magnetic order is undecided, since the lowest states are too close to rank with confidence."]}, "run_times": {"this_property": ["PBEsol+U single point, 2 runs (26 atoms, 45 k-points, spin-polarised): 34 to 58 s each on 4 vCPUs (Intel Xeon).", "PBEsol+U single point, 2 runs (26 atoms, spin-polarised): 16 s (160 k-points) and 52 s (192 k-points) on 16 vCPUs.", "PBEsol+U search for the lowest filling of the orbitals (26 atoms, 16 k-points, spin-polarised, light settings): 6.0 min on 4 vCPUs (Intel Xeon).", "PBEsol+U relaxation (26 atoms, 72 k-points, spin-polarised, 7 steps): 30 s on 16 vCPUs (Intel Xeon).", "PBEsol+U single point with band energies, 2 runs (26 atoms, 160 k-points, spin-polarised): 44 s (bands at 19 k-points) and 77 s (bands at 108 k-points) on 16 vCPUs (Intel Xeon).", "PBEsol+U DFPT Γ-point phonons, permittivity and Born charges with their ground state (26 atoms, 160 k-points, further k-points of its own for the field's response, spin-polarised): 21 min on 16 vCPUs (Intel Xeon).", "Together these used 7.1 vCPU-hours."]}}